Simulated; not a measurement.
{"formula": "AgCu2TeSe", "space_group": "P2_1/m", "property": "optical response and colour of a metal", "method": {"name": "r²SCAN", "program": "dft", "known_error": "In our tests on 21 metals, its reflectance near 633 nm missed the measured one by 4 percentage points in the median, but by 19 to 28 in copper, TiN and AuAl₂, and in an earlier test by 38 in VN."}, "notes": ["The spectrum is that of independent particles, without local fields or spin–orbit coupling. The free electrons' damping isn't calculated, but taken as 0.1 eV. The transitions between bands are smeared by 0.1 eV, and their lifetimes, which would smooth peaks and dips, are left out.", "A reflectance is a flat surface's at normal incidence, and the colour is that of its mirror reflection in daylight. They and ε are means over polarisations. The film is free-standing and has that mean ε, and the sunlight is AM1.5G. The sphere is far smaller than the wavelength, and a value for a range is a mean over photon energy. The dip is the lowest clear local minimum from 390 to 750 nm, and its place is only rough.", "r²SCAN puts the filled d bands of Ag and Cu too high, so any transitions from them begin too low, in a true metal by some tenths of an eV.", "The lowest plasmon is taken as the first energy at which ε₁ rises through zero with an ε₂ under 2, or under 5 if that zero is sharp. The strongest peak of energy loss can lie far higher."], "values": {"unscreened_plasma_energy_of_free_electrons_eV": 3.13, "least_unscreened_plasma_energy_over_polarisations_eV": 1.43, "polarisation_of_plasmon_and_onset": "in the direction in which the crystal conducts best", "lowest_plasmon_eV": 1.79, "interband_onset_eV": null, "width_of_clear_window_above_plasmon_eV": 0.0, "reflectance_percent": {"450 nm": 30, "550 nm": 23, "633 nm": 13, "650 nm": 11}, "permittivity_at_633_nm": {"ε1": 4.5, "ε2": 1.1}, "dip_in_reflectance": {"wavelength_nm": 660, "reflectance_percent": 11}, "interband_ε2": {"0.5 eV": 28, "0.75 eV": 13, "1 eV": 6.0, "1.25 eV": 4.9, "1.5 eV": 4.6, "2 eV": 1.0, "3 eV": 7.6, "5 eV": 7.8}, "colour_CIELAB": {"L*": 53, "a*": -8, "b*": -14, "C*": 16}, "sunlight_absorbed_by_an_opaque_piece_percent": 61, "daylight_through_a_10_nm_film_percent": 73, "width_of_hyperbolic_range_eV": 0.16, "absorption_of_a_small_sphere_in_water_um2_per_um3": {"400 to 700 nm": 6.8, "700 to 1350 nm": 19}, "mean_interband_ε2_from_800_to_2500_nm": 9.4}, "structure": {"cell": {"a": 6.617, "b": 4.021, "c": 7.862, "beta": 90.34}, "sites": [["Ag", "2e", 0.1983, 0.25, 0.1285], ["Cu", "2e", 0.4858, 0.25, 0.3835], ["Cu", "2e", 0.5065, 0.25, 0.8735], ["Te", "2e", 0.7623, 0.25, 0.1465], ["Se", "2e", 0.7321, 0.25, 0.6163]], "relaxed_in": "r²SCAN", "starting_structure": "a calculated one from the Alexandria database"}, "ground_state": {"method": "r²SCAN", "program": "dft", "energy_above_hull_meV_per_atom": 44, "magnetic_order": "none"}, "notes_on_the_results": {"notes": ["The free electrons' plasma energy is 3.13 eV (3.7 along c, 3.6 along b and 1.4 along a). The plasmon is given for light polarised in the direction in which the crystal conducts best. With the transitions between bands, the lowest plasmon lies at 1.79 eV, where that polarisation's ε₁ rises through zero and ε₂, with the free electrons' part, is 1.5.", "Up to 8 eV, the mean ε₂ of the transitions between bands has a local peak of 10 at 3.4 eV. For light polarised in the direction in which the crystal conducts best, the ε₂ of the transitions between bands is already over 1 at 0.3 eV, the lowest energy that is looked at, so no onset is given. But it falls under 1 higher up. Counting only energies below 5 eV, it stays there longest from 1.84 eV, and that stretch ends at 2.15 eV. It is over 1 at the plasmon, so no clear window, in which it would stay under 1, opens there.", "At 633 nm, by axis, ε is 2.4 + 0.93i at 7° from c, 2.6 + 0.99i along b and 8.5 + 1.5i nearly perpendicular to the bc plane. Depending on the polarisation, the reflectance runs from 6 to 24%, a contrast of 18 points.", "Between 0.5 and 5 eV, a small sphere of it in water absorbs with its most prominent peak at 1.53 eV, where its cross-section for each volume is 32 μm² per μm³ and ε is −2.4 + 3.0i for the polarisation that absorbs most. By 5 eV that cross-section has risen further, to 39. The sphere's plasmon needs ε₁ near −3.5 and a small ε₂.", "From 1.20 eV to 1.36 eV the crystal is hyperbolic: ε₁ is negative for one polarisation and positive for another, and in both larger in size than ε₂. The loss matters least at 1.28 eV, where ε is −6.3 + 3.2i along c and 7.6 + 7.1i along a. Its lower end is set by the positive ε₁, and just beyond it ε is 7.2 + 7.2i along a. Its upper end is set by the positive ε₁, and just beyond it ε is 7.5 + 7.6i along a."]}, "run_times": {"this_property": ["r²SCAN single point with independent-particle optics (10 atoms, 280 k-points, 140-point k-mesh for the optics, 150 bands, k·p interpolation between the k-points): 1.7 min on 4 vCPUs (AMD EPYC)."]}}